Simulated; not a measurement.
{"formula": "Ag2PSe4", "space_group": "Cmcm", "property": "relaxed structure and formation energy", "method": {"name": "r²SCAN", "program": "dft", "known_error": "On compounds other than oxides and halides in our tests, it missed measured formation enthalpies by 0.06 eV per atom and volumes by 1.6% on average. Its competing phases and elements may have used any of our builds. Put on one zero, their energies agreed within 0.13 meV per atom in nine of ten, but about one magnetic run in fifty ended in another state."}, "notes": ["A learned potential took the relaxation's first steps, and DFT finished it. No distortion of lower symmetry was looked for, except any that an order of spins or orbitals brings, so the crystal may be unstable against one.", "The hull is built from a list of measured and predicted phases of these elements, in the same method. Most of those were relaxed by a learned potential and then loosely by DFT, which in a few left the potential's cell as it was.", "In our tests the cohesive energies of 22 transition metals missed by 0.4 eV per atom on average, and a compound carries its elements' errors in proportion.", "The states at the Fermi level are averaged over about 0.1 eV.", "A label such as Se1 counts that element's sites, in the structure's order.", "The formation energy is relative to fcc Ag, black P (measured enthalpies usually start from red P or else from white P, which lies higher) and trigonal Se.", "Our list of phases has no other structure of this formula, so none was compared."], "values": {"formation_energy_eV_per_atom": -0.047, "energy_above_hull_meV_per_atom": 102, "cohesive_energy_eV_per_atom": 2.8, "band_gap_eV": 0.0, "states_at_fermi_level_per_eV_per_atom": 0.55, "unenhanced_sommerfeld_coefficient_mJ_per_K2_per_mol_of_atoms": 1.3, "density_g_per_cm3": 5.52, "volume_Å3_per_atom": 24.16, "magnetic_order": "none", "dimensions_of_bonding": 3, "is_polar": false, "nearest_neighbours_Å": {"P–Se": 2.16, "Ag–Se": 2.64}, "neighbours": {"Ag": "5 Se (1 at 2.64, 2 at 2.75 and 2 at 2.86 Å) and 1 Ag at 3.03 Å", "P": "4 Se (2 at 2.16 and 2 at 2.30 Å)", "Se1": "1 P at 2.30 Å and 4 Ag (2 at 2.75 and 2 at 2.86 Å)", "Se2": "1 P at 2.16 Å and 1 Ag at 2.64 Å (P–Se–Ag 112°)"}, "lowest_mixture_of_other_formulas": [{"formula": "Ag2PSe3", "space_group": "P2_12_12_1", "share_of_atoms": 0.857, "formation_energy_eV_per_atom": -0.174, "structure_is_from": "the Materials Project"}, {"formula": "Se", "share_of_atoms": 0.143}], "energy_above_that_mixture_meV_per_atom": 102}, "structure": {"cell": {"a": 7.322, "b": 12.549, "c": 7.362}, "sites": [["Ag", "8g", 0.2069, 0.1707, 0.25], ["P", "4c", 0, 0.878, 0.25], ["Se", "8f", 0, 0.2517, 0.5301], ["Se", "8g", 0.2436, 0.4626, 0.25]], "relaxed_in": "r²SCAN", "before_relaxation": {"source": "a calculated one from the Alexandria database", "space_group": "Cmcm", "cell": {"a": 7.304, "b": 12.654, "c": 7.456}, "sites": [["Ag", "8g", 0.2041, 0.169, 0.25], ["P", "4c", 0, 0.8767, 0.25], ["Se", "8f", 0, 0.2535, 0.5317], ["Se", "8g", 0.2406, 0.462, 0.25]]}}, "notes_on_the_results": {"notes": ["Through its 5 Se, Ag shares edges with 4 Ag and 1 P, and corners with 4 Ag (Ag–Se–Ag 164°) and 3 P. Through its 4 Se, P shares edges with 2 Ag, and corners with 6 Ag.", "No lower state came from starting with parallel or opposed spins."]}, "run_times": {"relaxation_and_ground_state": ["The learned potential PET-MAD, first guess at the structure, which DFT may not use (14 atoms): 12 s on 4 vCPUs (AMD EPYC).", "r²SCAN single point, 8 runs (14 atoms): from 17 s (90 k-points, light settings) to 46 s (90 k-points, spin-polarised, light settings) on 4 vCPUs (AMD EPYC), summing to 4.2 min.", "r²SCAN single point, 4 runs: from 9 s (14 atoms, 256 k-points) to 32 s (28 atoms, 64 k-points, spin-polarised, light settings) on 16 vCPUs (AMD EPYC), summing to 70 s.", "r²SCAN relaxation (14 atoms, 5×5×5 k-mesh, 6 steps): 18 s on 16 vCPUs (AMD EPYC).", "r²SCAN single point with band energies (14 atoms, 128 k-points, bands at 133 k-points): 21 s on 16 vCPUs (AMD EPYC).", "Together these used 46 vCPU-minutes."]}}